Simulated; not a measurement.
{"formula": "Ba6N3Se", "space_group": "P2_1/m", "property": "magnetic ground state among collinear orders", "method": {"name": "r²SCAN+rVV10", "program": "dft", "known_error": "On metals with no moment on V to Ni or in an f shell in our tests, it told rightly whether a magnet has a net moment or is an antiferromagnet in 4 of 7, gave moments to 7 of 18 that have no magnetic order, and made weak magnets' moments several times too large. Its competing phases and elements may have used any of our builds. Put on one zero, their energies agreed within 0.13 meV per atom in nine of ten, but about one magnetic run in fifty ended in another state."}, "notes": ["The polarisation is averaged over about 0.1 eV."], "caution": "Some of these results are doubtful; see the notes after them.", "values": {"magnetic_order": "ferromagnetic", "kind_of_order_is_decided_in_this_method": false, "net_moment_μB_per_formula_unit": 0.34, "magnetisation_T": 0.012, "spin_polarisation_at_fermi_level_percent": 21, "list_of_orders": [{"order": "parallel spins", "energy_meV_per_magnetic_atom": 0}, {"order": "no moments", "energy_meV_per_magnetic_atom": 6.8}]}, "structure": {"cell": {"a": 11.415, "b": 4.088, "c": 14.285, "beta": 107.14}, "sites": [["Ba", "2e", 0.0083, 0.25, 0.272], ["Ba", "2e", 0.1411, 0.25, 0.5512], ["Ba", "2e", 0.4566, 0.25, 0.2244], ["Ba", "2e", 0.6336, 0.25, 0.0722], ["Ba", "2e", 0.7086, 0.25, 0.6194], ["Ba", "2e", 0.8269, 0.25, 0.8991], ["N", "2e", 0.2276, 0.25, 0.2501], ["N", "2e", 0.5467, 0.25, 0.8907], ["N", "2e", 0.92, 0.25, 0.5765], ["Se", "2e", 0.1265, 0.25, 0.9098]], "relaxed_in": "r²SCAN+rVV10", "starting_structure": "a calculated one from the Alexandria database"}, "ground_state": {"method": "r²SCAN+rVV10", "program": "dft", "energy_above_hull_meV_per_atom": 32}, "notes_on_the_results": {"notes": ["By their coarse meshes of k-points, the list's energies can be several meV off.", "The magnetic order is undecided, since no order with opposed spins was tried. The values are for parallel spins. The moment lies between the atoms. DFT often gives a metal weak moments that the real one lacks, so this one's may not be real.", "This is the lowest state found from two collinear starts. The list's distances and energies, per magnetic atom, are from rougher runs with fewer k-points, on the structure relaxed from parallel spins. With the full k-points, and relaxed only where that promised a gain, the best other state lies 6.5 meV per magnetic atom higher. Most of the moment lies outside the spheres of the atoms that count as magnetic, so these energies aren't couplings between those atoms' spins. The atoms that count as magnetic here are 1/3 of the Ba and 1/3 of the N."]}}